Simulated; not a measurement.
{"formula": "Li4Ni3Fe(PO4)4", "space_group": "Pm", "property": "magnetic ground state among collinear orders", "method": {"name": "r²SCAN+U (U = 2.4 eV on Ni and 2.5 eV on Fe)", "program": "dft", "known_error": "On oxides and halides with a U in our tests, it told rightly whether a magnet has a net moment or is an antiferromagnet in 158 of 184, missed measured ordered moments by 0.3 μB on average, and gave an order to 10 of 11 that really have none. Its competing phases and elements may have used any of our builds. Put on one zero, their energies agreed within 0.13 meV per atom in nine of ten, but about one magnetic run in fifty ended in another state."}, "notes": ["The moments are spins alone, and a site's is that within a sphere whose radius is about 0.4 of its atom's shortest bond.", "A label such as Ni1 counts that element's sites, in the structure's order.", "In our tests on oxides, the gap in r²SCAN with a U missed measured ones by 0.5 eV on average, and was about as often too wide as too narrow."], "caution": "Some of these results are doubtful; see the notes after them.", "values": {"magnetic_order": "ferrimagnetic", "kind_of_order_is_decided_in_this_method": true, "net_moment_μB_per_formula_unit": 2.0, "magnetisation_T": 0.084, "site_moments_μB": {"Ni1": -1.73, "Ni2": -1.73, "Ni3": 1.72, "Fe": 3.45}, "list_of_orders": [{"order": "the ground state's order (spins opposed in all of the Fe–Ni1 pairs at 3.77 Å, none of the Ni1–Ni1 pairs at 4.68 Å, all of the Ni1–Ni3 pairs at 5.39 Å and all of the Fe–Ni2 pairs at 5.41 Å)", "energy_meV_per_magnetic_atom": -9.6}, {"order": "spins opposed in all of the Fe–Ni1 pairs at 3.77 Å, none of the Ni1–Ni1 pairs at 4.68 Å, all of the Ni1–Ni3 pairs at 5.39 Å and none of the Fe–Ni2 pairs at 5.41 Å", "energy_meV_per_magnetic_atom": -8.2}, {"order": "spins opposed in all of the Fe–Ni1 pairs at 3.77 Å, none of the Ni1–Ni1 pairs at 4.68 Å, none of the Ni1–Ni3 pairs at 5.39 Å and all of the Fe–Ni2 pairs at 5.41 Å", "energy_meV_per_magnetic_atom": -8.1}, {"order": "Fe opposed to Ni (spins opposed in all of the Fe–Ni1 pairs at 3.77 Å, none of the Ni1–Ni1 pairs at 4.68 Å, none of the Ni1–Ni3 pairs at 5.39 Å and all of the Fe–Ni2 pairs at 5.41 Å)", "energy_meV_per_magnetic_atom": -5.3}, {"order": "parallel spins", "energy_meV_per_magnetic_atom": 0}]}, "structure": {"cell": {"a": 4.679, "b": 5.895, "c": 10.104, "beta": 90.13}, "sites": [["Li", "2c", 0, 0.2498, 0], ["Li", "2c", 0.5005, 0.2514, 0.4947], ["Ni", "1a", 0.0166, 0, 0.7193], ["Ni", "1a", 0.4825, 0, 0.2233], ["Ni", "1b", 0.9814, 0.5, 0.2733], ["Fe", "1b", 0.5271, 0.5, 0.7745], ["P", "1a", 0.5815, 0, 0.9039], ["P", "1a", 0.9172, 0, 0.4031], ["P", "1b", 0.0836, 0.5, 0.5864], ["P", "1b", 0.4149, 0.5, 0.0942], ["O", "1a", 0.2424, 0, 0.3983], ["O", "1a", 0.2563, 0, 0.8974], ["O", "1a", 0.7002, 0, 0.0462], ["O", "1a", 0.7963, 0, 0.545], ["O", "1b", 0.208, 0.5, 0.4449], ["O", "1b", 0.2926, 0.5, 0.9527], ["O", "1b", 0.7407, 0.5, 0.0977], ["O", "1b", 0.7586, 0.5, 0.5881], ["O", "2c", 0.2195, 0.2915, 0.6578], ["O", "2c", 0.2759, 0.2921, 0.1649], ["O", "2c", 0.7228, 0.2051, 0.8318], ["O", "2c", 0.7766, 0.2068, 0.3315]], "relaxed_in": "r²SCAN+U (U = 2.4 eV on Ni and 2.5 eV on Fe)", "starting_structure": "a calculated one from the Materials Project"}, "ground_state": {"method": "r²SCAN+U", "program": "dft", "energy_above_hull_meV_per_atom": 2}, "notes_on_the_results": {"notes": ["By their coarse meshes of k-points, the list's energies can be several meV off.", "Spins are opposed in all of the Fe–Ni1 pairs at 3.77 Å and in all of the Ni2–Ni3 pairs at 3.80 Å.", "This is the lowest state found from 35 collinear starts. The list's distances and energies, per Ni or Fe atom, are from rougher runs with fewer k-points, on the structure relaxed from parallel spins. With the full k-points, and relaxed only where that promised a gain, this state lies 9.6 meV per Ni or Fe atom below parallel spins. Relaxing this order promised next to no gain, so its structure is the one to which the parallel start relaxed. The list leaves out further states, from −6.9 up.", "The electrons with a U may settle in several states, and this is the lowest that a search found in this cell."]}}